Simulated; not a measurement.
{"formula": "SrPd", "space_group": "P6_3/mmc", "property": "orbital make-up of the electronic states", "method": {"name": "r²SCAN, with Löwdin's projections of the states", "program": "our DFT code", "known_error": "In our tests on 61 crystals, our DFT code and VASP agreed within 0.05 eV on a centre and 1 point on a share nine times in ten, but another choice of orbitals often changes a share by 10 to 60% of itself, and typically moves a centre by 0.1 eV, or by 0.3 for an early metal's d and 0.7 for a metal's p."}, "notes": ["Our DFT code projects the states on free atoms' orbitals, made orthogonal by Löwdin's method, and our own script averages over energy, so counts and shares are approximate.", "A shell's centre is the mean energy of the middle 80% of its filled states, over all its element's atoms, and its marks are the means around their 10% and 90% points. Its count includes its share of the bonds, so a formally empty shell has one too.", "Energies are from the Fermi level, and states are counted down to −12 eV. A shell may have gaps between its marks, so its centre is a mean and needn't be a level. Weight in a distant band can pull a mark far out, and the centre too.", "Densities of states are of both spins, and are converged to about 5%, except beside narrow peaks and in dips. Those at the Fermi level are averaged over about 0.1 eV, so beside a steep edge they take in its tail.", "The empty d shell of Sr is projected on for the shares, and not for the counts.", "The d shell of Sr is wide enough to take in part of the neighbours' states, so its weight at the Fermi level can be too high."], "caution": "Some of these results are doubtful; see the notes after them.", "structure": {"cell": {"a": 4.855, "c": 5.499}, "sites": [["Sr", "2c", "1/3", "2/3", 0.25], ["Pd", "2a", 0, 0, 0]], "relaxed_in": "r²SCAN", "starting_structure": "a calculated one from the Alexandria database"}, "values": {"filled_shells": {"Pd 4d": {"electrons_per_atom": 9.7, "centre_eV": -2.75, "lower_mark_eV": -3.5, "upper_mark_eV": -1.8}}, "states_at_the_fermi_level_per_eV_per_atom": 0.41, "mean_states_per_eV_per_atom_in_ranges_from_the_fermi_level": {"−1.5 to 0 eV": 0.32, "−0.3 to 0 eV": 0.23, "0 to 0.3 eV": 0.44, "0 to 1.5 eV": 0.47}, "shares_at_the_fermi_level_percent": {"Sr 4d": 47, "Pd 4d": 11, "the rest": 43}, "states_at_the_fermi_level_per_eV_per_atom_of_its_element": {"Sr 4d": 0.39, "Pd 4d": 0.087}}, "ground_state": {"method": "r²SCAN", "program": "our DFT code", "energy_above_hull_meV_per_atom": 16, "magnetic_order": "none"}, "notes_on_the_results": {"notes": ["Within 1.5 eV of the Fermi level the density of states, per eV and atom and averaged over about 0.1 eV, is highest (1.38) at the lower end of that range. Within 1.5 eV of the Fermi level it is lowest (0.18) at −1.25 eV.", "The rest of the states lies in shells that aren't named, such as most elements' outer s, or in no orbital, as between the atoms. At the Fermi level it is so large that the named shells are a poor description. Most metals' empty p shells aren't projected on, so their neighbours' counts and shares take in part of that weight.", "The remaining notes are on the crystal's structure and ground state.", "The crystal lies 16 meV per atom above another structure of this formula, one from the Materials Project in space group Cmcm."]}, "run_times": {"this_property": ["Our DFT code, r²SCAN single point with density of states, 2 runs (4 atoms, 567 k-points, 3,072-point k-mesh for the density of states): 19 to 26 s each on 4 vCPUs (Intel Xeon).", "Of these, the runs added for the analysis of the shells (methods run: r²SCAN) used 1.7 vCPU-minutes.", "Of these, the runs added for the analysis of the Fermi level (methods run: r²SCAN) used 76 vCPU-seconds.", "A calculation may also rest on runs that weren't added for it."]}}